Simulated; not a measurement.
{"formula": "RbTlBeCl4", "space_group": "P2_1/m", "property": "refractive index and optical absorption", "method": {"name": "r²SCAN+rVV10 by independent particles, moved to HSE06's gap, without excitons, local fields, phonons or spin–orbit coupling", "program": "dft", "known_error": "In our tests on 54 crystals with direct gaps over 1.2 eV, it missed the refractive index measured below the gap by 3% on average, while Abbe numbers were about a quarter too high, and absorption near the edge was often only half the measured."}, "notes": ["If p, d or f levels of Tl form a band edge, spin–orbit coupling mixes them, which can shrink the spread between polarisations.", "The onsets share the error of HSE06's gap. In our tests on ten halides of Tl or Pb, HSE06 without spin–orbit coupling missed the measured gap by 0.3 eV on average, either way.", "In our tests on five halides of Tl or Pb, HSE06's gap with the coupling was 0.4 to 1.0 eV narrower than the measured one.", "Coordinates of k are in the reciprocal axes of the conventional cell.", "The remaining notes are on the crystal's structure and ground state.", "Without spin–orbit coupling, the gap in r²SCAN+rVV10 of a halide of Tl or Pb is typically about 10% too narrow.", "With spin–orbit coupling a gap in r²SCAN+rVV10 is usually too narrow, so it needn't be nearer the real one than the gap without."], "caution": "Some of these results are doubtful; see the notes after them.", "structure": {"cell": {"a": 6.545, "b": 6.73, "c": 8.993, "beta": 109.06}, "sites": [["Rb", "2e", 0.2051, 0.25, 0.0296], ["Tl", "2e", 0.3192, 0.25, 0.5887], ["Be", "2e", 0.8256, 0.25, 0.2323], ["Cl", "2e", 0.6059, 0.25, 0.3463], ["Cl", "2e", 0.6806, 0.25, -0.008], ["Cl", "4f", -0.0197, 0.5083, 0.7069]], "relaxed_in": "r²SCAN+rVV10", "starting_structure": "a calculated one from the Alexandria database"}, "values": {"refractive_index_at_long_wavelengths": 1.78, "electronic_permittivity": 3.16, "refractive_index_at_589_nm": 1.81, "refractive_index_at_589_nm_by_polarisation": {"nearly perpendicular to the bc plane": 1.8, "at 3° from c": 1.82, "along b": 1.82}, "birefringence_at_long_wavelengths": 0.014, "birefringence_at_589_nm": 0.017, "abbe_number": 35, "onset_of_direct_absorption_at_1_per_μm_eV": 5.85, "onset_above_band_gap_eV": 0.14, "onset_of_direct_absorption_at_10_per_μm_eV": 5.95, "direct_absorption_at_589_nm_per_μm": 0, "efficiency_of_an_ideal_solar_cell_0.5_μm_thick_by_direct_absorption_percent": 0.0}, "ground_state": {"method": "r²SCAN+rVV10", "program": "dft", "energy_above_hull_meV_per_atom": 11, "magnetic_order": "none"}, "notes_on_the_results": {"notes": ["Every transition is moved up by 0.62 eV, which makes the least direct gap 5.84 eV, as in HSE06. The band gap in HSE06 is 5.70 eV, and without phonons nothing is absorbed between the two.", "The transition across r²SCAN+rVV10's least direct gap, at a point near k = (0, 0.38, 0.5), is allowed: its Kane energy 2|p|²/m is 1.20 eV, as a mean over polarisations. Another strong transition lies only 0.04 eV higher, and isn't counted.", "Some polarisation reaches 1 per μm at 5.84 eV, and at 5.96 eV all of them do, a spread of 0.12 eV. The first polarisation lies nearly perpendicular to the ab plane and the last nearly perpendicular to the bc plane, 86° apart.", "Up to 13 eV, the mean ε₂, smoothed by 0.1 eV, has peaks of 4.9 at 6.9 eV and 4.3 at 10.4 eV.", "Spin–orbit coupling, which is left out, narrows the least direct gap by 0.46 eV, and may move the onsets by as much."]}, "run_times": {"this_property": ["HSE06 single point with band energies (14 atoms, 18 k-points, bands at 7 k-points): 14 s on 16 vCPUs (Intel Xeon).", "r²SCAN+rVV10 single point with independent-particle optics (14 atoms, 54 k-points, 120 bands, k·p interpolation between the k-points): 1.8 min on 4 vCPUs (Intel Xeon).", "r²SCAN+rVV10 single point with independent-particle optics (14 atoms, 54 k-points, 1 k-point for the optics, 38 empty bands): 54 s on 4 vCPUs (Intel Xeon).", "Together these used 14 vCPU-minutes."]}}